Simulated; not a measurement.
{"series": "Wet etching by H₂SO₅, as an oxidant, with 3 further water molecules: MH–H with two M′H₃ groups", "what_changes": "the elements M and M′", "about": "These values are gathered from the members' own records, and the series may have further members that aren't given here. A pair of members is compared in the methods that have both. The methods disagree on it if two put it in opposite orders, each by more than any stated margin, and it's otherwise too close to tell if one is within that margin. Signs are counted likewise. A percentage is null where the mean size is within the margin. Agreement between methods doesn't show that they're right.", "quantities": [{"quantity": "the free-energy barrier at 25 °C, in kJ/mol, as the largest rise from the separate reactants, their complex or an intermediate", "methods_and_checks": ["Each cluster is a free molecule, whose name gives the bond that breaks after a dash, or as atoms 1 and 2 of its SMILES, and one step's rate isn't a film's etch rate. The functionals' values are def2-TZVPD single points by PySCF 2.15.1, in SMD water unless another continuum is named, on B3LYP-D4's structures, which a learned potential proposed, and with B3LYP-D4's vibrations. Any CCSD(T) is Psi4 1.11's DLPNO, with MP2's correction to the basis limit and ωB97M-V's solvation. The separate reactants are the cluster alone, and the etchant with its waters, each at 1 mol/L but for water, which is pure. Every method's barrier is along the path whose top is the lowest found by ωB97M-V, though it may start from a minimum beside that path, and every method's highest free energy is on that same path, which needn't be the lowest by the other methods. These calculations missed their check against measurements. ωB97M-V's barriers are 13 kJ/mol (17%) off on average for molecules in water, and order 49 of 53 clearly different pairs rightly, but its differences are about as far off as the measured ones are large. Against films' etch rates it's 27 kJ/mol (30%) off for Si, Ge and their compounds, and 44 (54%) too low for metals' oxides. It orders only 24 of 35 clear pairs of films rightly, and wrongly makes nitride faster than silica in dilute HF, and Ge slower than Si in H₂O₂.", "In our oxidations by peroxides, ωB97M-V is on average 14 kJ/mol (about 12% of the barrier) above CCSD(T) at 100 highest saddles whose O–O is over 1.7 Å, by up to 49, but on average level with it at 292 shorter ones. So a barrier with a long O–O is probably too high, and its choice between two mechanisms with unlike O–O lengths is unreliable.", "The products' complex is the lowest oxidised form that was found, which may lie further steps beyond the last saddle.", "The etchant's parts start together, and the cost of bringing them together from a dilute bath is left out."], "members": [{"member": "SiH(SiH₃)₂–H", "note": "Oxidation in one step. Its zero leaves out the coming together of HSO₅⁻ and H₃O⁺ from a dilute bath, whose free energy is +20 kJ/mol by ωB97M-V at 1 mol/L, from three waters round each. Its record lists a doubt.", "ωB97M-V": 144.9, "PBE0-D3(BJ)": 113.6, "r²SCAN-D4": 80.5, "LC-ωPBE-D3(BJ)": 163.7, "ωB97M-V in C-PCM": 153.8}, {"member": "SiH(GeH₃)₂–H", "note": "Oxidation in one step. Its zero leaves out the coming together of HSO₅⁻ and H₃O⁺ from a dilute bath, whose free energy is +20 kJ/mol by ωB97M-V at 1 mol/L, from three waters round each. Its record lists a doubt.", "ωB97M-V": 139.3, "PBE0-D3(BJ)": 101.2, "r²SCAN-D4": 70.6, "LC-ωPBE-D3(BJ)": 152.2, "ωB97M-V in C-PCM": 166.2}, {"member": "GeH(SiH₃)₂–H", "note": "Oxidation in one step. Its zero leaves out the coming together of HSO₅⁻ and H₃O⁺ from a dilute bath, whose free energy is +20 kJ/mol by ωB97M-V at 1 mol/L, from three waters round each. Its record lists a doubt.", "ωB97M-V": 129.6, "PBE0-D3(BJ)": 100.1, "r²SCAN-D4": 71.0, "LC-ωPBE-D3(BJ)": 146.1, "ωB97M-V in C-PCM": 144.3}, {"member": "GeH(GeH₃)₂–H", "note": "Oxidation in one step. Its zero leaves out the coming together of HSO₅⁻ and H₃O⁺ from a dilute bath, whose free energy is +20 kJ/mol by ωB97M-V at 1 mol/L, from three waters round each. Its record lists a doubt.", "ωB97M-V": 123.0, "PBE0-D3(BJ)": 90.5, "r²SCAN-D4": 62.1, "LC-ωPBE-D3(BJ)": 135.6, "ωB97M-V in C-PCM": 150.0}], "agreement": {"margin": 4.0, "all methods": {"on_each_member's_sign": {"agree": 4, "disagree": 0}, "on_each_pair's_order": {"agree": 2, "disagree": 2, "too_close_to_tell": 2}}, "PBE0-D3(BJ) against ωB97M-V": {"on_each_member's_sign": {"agree": 4, "disagree": 0}, "on_each_pair's_order": {"agree": 5, "disagree": 0, "too_close_to_tell": 1}, "mean_difference": -32.9, "mean_absolute_difference_as_percent_of_the_mean_size": 24.5, "mean_absolute_difference_in_changes_between_members_as_percent_of_their_mean_size": 35.8}, "r²SCAN-D4 against ωB97M-V": {"on_each_member's_sign": {"agree": 4, "disagree": 0}, "on_each_pair's_order": {"agree": 5, "disagree": 0, "too_close_to_tell": 1}, "mean_difference": -63.2, "mean_absolute_difference_as_percent_of_the_mean_size": 47.1, "mean_absolute_difference_in_changes_between_members_as_percent_of_their_mean_size": 44.8}, "LC-ωPBE-D3(BJ) against ωB97M-V": {"on_each_member's_sign": {"agree": 4, "disagree": 0}, "on_each_pair's_order": {"agree": 6, "disagree": 0}, "mean_difference": 15.2, "mean_absolute_difference_as_percent_of_the_mean_size": 11.3, "mean_absolute_difference_in_changes_between_members_as_percent_of_their_mean_size": 29.4}, "ωB97M-V in C-PCM against ωB97M-V": {"on_each_member's_sign": {"agree": 4, "disagree": 0}, "on_each_pair's_order": {"agree": 3, "disagree": 2, "too_close_to_tell": 1}, "mean_difference": 19.4, "mean_absolute_difference_as_percent_of_the_mean_size": 14.4, "mean_absolute_difference_in_changes_between_members_as_percent_of_their_mean_size": 88.2}}}, {"quantity": "the path's highest free energy above the separate reactants at 25 °C, in kJ/mol", "methods_and_checks": ["Each cluster is a free molecule, whose name gives the bond that breaks after a dash, or as atoms 1 and 2 of its SMILES, and one step's rate isn't a film's etch rate. The functionals' values are def2-TZVPD single points by PySCF 2.15.1, in SMD water unless another continuum is named, on B3LYP-D4's structures, which a learned potential proposed, and with B3LYP-D4's vibrations. Any CCSD(T) is Psi4 1.11's DLPNO, with MP2's correction to the basis limit and ωB97M-V's solvation. The separate reactants are the cluster alone, and the etchant with its waters, each at 1 mol/L but for water, which is pure. Every method's barrier is along the path whose top is the lowest found by ωB97M-V, though it may start from a minimum beside that path, and every method's highest free energy is on that same path, which needn't be the lowest by the other methods. These calculations missed their check against measurements. ωB97M-V's barriers are 13 kJ/mol (17%) off on average for molecules in water, and order 49 of 53 clearly different pairs rightly, but its differences are about as far off as the measured ones are large. Against films' etch rates it's 27 kJ/mol (30%) off for Si, Ge and their compounds, and 44 (54%) too low for metals' oxides. It orders only 24 of 35 clear pairs of films rightly, and wrongly makes nitride faster than silica in dilute HF, and Ge slower than Si in H₂O₂.", "In our oxidations by peroxides, ωB97M-V is on average 14 kJ/mol (about 12% of the barrier) above CCSD(T) at 100 highest saddles whose O–O is over 1.7 Å, by up to 49, but on average level with it at 292 shorter ones. So a barrier with a long O–O is probably too high, and its choice between two mechanisms with unlike O–O lengths is unreliable.", "The products' complex is the lowest oxidised form that was found, which may lie further steps beyond the last saddle.", "The etchant's parts start together, and the cost of bringing them together from a dilute bath is left out."], "members": [{"member": "SiH(SiH₃)₂–H", "ωB97M-V": 144.9, "PBE0-D3(BJ)": 113.6, "r²SCAN-D4": 80.5, "LC-ωPBE-D3(BJ)": 163.7, "ωB97M-V in C-PCM": 153.8}, {"member": "SiH(GeH₃)₂–H", "ωB97M-V": 139.3, "PBE0-D3(BJ)": 101.2, "r²SCAN-D4": 70.6, "LC-ωPBE-D3(BJ)": 152.2, "ωB97M-V in C-PCM": 166.2}, {"member": "GeH(SiH₃)₂–H", "ωB97M-V": 129.6, "PBE0-D3(BJ)": 100.1, "r²SCAN-D4": 71.0, "LC-ωPBE-D3(BJ)": 146.1, "ωB97M-V in C-PCM": 144.3}, {"member": "GeH(GeH₃)₂–H", "ωB97M-V": 123.0, "PBE0-D3(BJ)": 90.5, "r²SCAN-D4": 62.1, "LC-ωPBE-D3(BJ)": 135.6, "ωB97M-V in C-PCM": 150.0}], "agreement": {"margin": 4.0, "all methods": {"on_each_member's_sign": {"agree": 4, "disagree": 0}, "on_each_pair's_order": {"agree": 2, "disagree": 2, "too_close_to_tell": 2}}, "PBE0-D3(BJ) against ωB97M-V": {"on_each_member's_sign": {"agree": 4, "disagree": 0}, "on_each_pair's_order": {"agree": 5, "disagree": 0, "too_close_to_tell": 1}, "mean_difference": -32.9, "mean_absolute_difference_as_percent_of_the_mean_size": 24.5, "mean_absolute_difference_in_changes_between_members_as_percent_of_their_mean_size": 35.8}, "r²SCAN-D4 against ωB97M-V": {"on_each_member's_sign": {"agree": 4, "disagree": 0}, "on_each_pair's_order": {"agree": 5, "disagree": 0, "too_close_to_tell": 1}, "mean_difference": -63.2, "mean_absolute_difference_as_percent_of_the_mean_size": 47.1, "mean_absolute_difference_in_changes_between_members_as_percent_of_their_mean_size": 44.8}, "LC-ωPBE-D3(BJ) against ωB97M-V": {"on_each_member's_sign": {"agree": 4, "disagree": 0}, "on_each_pair's_order": {"agree": 6, "disagree": 0}, "mean_difference": 15.2, "mean_absolute_difference_as_percent_of_the_mean_size": 11.3, "mean_absolute_difference_in_changes_between_members_as_percent_of_their_mean_size": 29.4}, "ωB97M-V in C-PCM against ωB97M-V": {"on_each_member's_sign": {"agree": 4, "disagree": 0}, "on_each_pair's_order": {"agree": 3, "disagree": 2, "too_close_to_tell": 1}, "mean_difference": 19.4, "mean_absolute_difference_as_percent_of_the_mean_size": 14.4, "mean_absolute_difference_in_changes_between_members_as_percent_of_their_mean_size": 88.2}}}, {"quantity": "the free energy of the whole reaction with the neutral reagent, between separate molecules with no explicit water at 25 °C, in kJ/mol", "methods_and_checks": ["Each cluster is a free molecule, whose name gives the bond that breaks after a dash, or as atoms 1 and 2 of its SMILES, and one step's rate isn't a film's etch rate. The functionals' values are def2-TZVPD single points by PySCF 2.15.1, in SMD water unless another continuum is named, on B3LYP-D4's structures, which a learned potential proposed, and with B3LYP-D4's vibrations. Any CCSD(T) is Psi4 1.11's DLPNO, with MP2's correction to the basis limit and ωB97M-V's solvation. The separate reactants are the cluster alone, and the etchant with its waters, each at 1 mol/L but for water, which is pure.", "Against eight measured equilibria, ωB97M-V's net reactions are 28 kJ/mol (109%) too favourable for the four in which HF replaces a borate's OH, and 6 (47%) off on average for the rest."], "members": [{"member": "SiH(SiH₃)₂–H", "ωB97M-V": -421.0, "PBE0-D3(BJ)": -415.0, "r²SCAN-D4": -409.7, "LC-ωPBE-D3(BJ)": -425.1, "CCSD(T)": -429.4, "ωB97M-V in C-PCM": -417.4}, {"member": "SiH(GeH₃)₂–H", "ωB97M-V": -423.8, "PBE0-D3(BJ)": -417.5, "r²SCAN-D4": -412.7, "LC-ωPBE-D3(BJ)": -427.7, "CCSD(T)": -432.8, "ωB97M-V in C-PCM": -420.4}, {"member": "GeH(SiH₃)₂–H", "ωB97M-V": -368.2, "PBE0-D3(BJ)": -363.8, "r²SCAN-D4": -357.2, "LC-ωPBE-D3(BJ)": -372.0, "CCSD(T)": -374.6, "ωB97M-V in C-PCM": -360.6}, {"member": "GeH(GeH₃)₂–H", "ωB97M-V": -373.3, "PBE0-D3(BJ)": -368.8, "r²SCAN-D4": -362.7, "LC-ωPBE-D3(BJ)": -377.1, "CCSD(T)": -380.6, "ωB97M-V in C-PCM": -363.7}], "agreement": {"margin": 4.0, "all methods": {"on_each_member's_sign": {"agree": 4, "disagree": 0}, "on_each_pair's_order": {"agree": 4, "disagree": 0, "too_close_to_tell": 2}}, "PBE0-D3(BJ) against ωB97M-V": {"on_each_member's_sign": {"agree": 4, "disagree": 0}, "on_each_pair's_order": {"agree": 5, "disagree": 0, "too_close_to_tell": 1}, "mean_difference": 5.3, "mean_absolute_difference_as_percent_of_the_mean_size": 1.3, "mean_absolute_difference_in_changes_between_members_as_percent_of_their_mean_size": 3.4}, "r²SCAN-D4 against ωB97M-V": {"on_each_member's_sign": {"agree": 4, "disagree": 0}, "on_each_pair's_order": {"agree": 5, "disagree": 0, "too_close_to_tell": 1}, "mean_difference": 11.0, "mean_absolute_difference_as_percent_of_the_mean_size": 2.8, "mean_absolute_difference_in_changes_between_members_as_percent_of_their_mean_size": 1.0}, "LC-ωPBE-D3(BJ) against ωB97M-V": {"on_each_member's_sign": {"agree": 4, "disagree": 0}, "on_each_pair's_order": {"agree": 5, "disagree": 0, "too_close_to_tell": 1}, "mean_difference": -3.9, "mean_absolute_difference_as_percent_of_the_mean_size": 1.0, "mean_absolute_difference_in_changes_between_members_as_percent_of_their_mean_size": 0.5}, "CCSD(T) against ωB97M-V": {"on_each_member's_sign": {"agree": 4, "disagree": 0}, "on_each_pair's_order": {"agree": 5, "disagree": 0, "too_close_to_tell": 1}, "mean_difference": -7.78, "mean_absolute_difference_as_percent_of_the_mean_size": 2.0, "mean_absolute_difference_in_changes_between_members_as_percent_of_their_mean_size": 4.1}, "ωB97M-V in C-PCM against ωB97M-V": {"on_each_member's_sign": {"agree": 4, "disagree": 0}, "on_each_pair's_order": {"agree": 4, "disagree": 0, "too_close_to_tell": 2}, "mean_difference": 6.05, "mean_absolute_difference_as_percent_of_the_mean_size": 1.5, "mean_absolute_difference_in_changes_between_members_as_percent_of_their_mean_size": 10.5}}}]}